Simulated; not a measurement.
{"formula": "CuIn2PSe2", "space_group": "I-4m2", "property": "second-order optical susceptibility", "method": {"name": "r²SCAN perturbation theory to third order, for the electrons at low frequency with the ions held, on the structure from r²SCAN+rVV10", "program": "The DFT code, with our own scripts for the figures over directions", "known_error": "The error of these figures isn't known, since our tests against measurement counted no such run."}, "notes": ["The response has local fields but no excitons, and keeps r²SCAN's own gap, which is about 0.1 eV on its k-mesh, though a mesh can miss the band edges.", "Copper's filled 3d levels lie too high in r²SCAN, which often makes the gap far too narrow, so the electrons' response may be several times too large.", "The remaining notes are on the crystal's structure and ground state.", "r²SCAN+rVV10 puts Cu's and Ag's filled d levels too high, so such a compound's gap is typically 0.6 to 1.1 eV too narrow, and can close."], "caution": "Some of these results are doubtful; see the notes after them.", "values": {"powder_d_pm_per_V": null, "largest_d_with_pump_and_harmonic_polarised_alike_pm_per_V": null}, "structure": {"cell": {"a": 4.131, "c": 17.335}, "sites": [["Cu", "2a", 0, 0, 0], ["In", "4e", 0, 0, 0.3352], ["P", "2c", 0, 0.5, 0.25], ["Se", "4f", 0, 0.5, 0.5722]], "relaxed_in": "r²SCAN+rVV10", "starting_structure": "a calculated one, made by putting other elements into a structure from the Materials Project or the Crystallography Open Database and relaxing it with the learned potential PET-OMat"}, "ground_state": {"method": "r²SCAN+rVV10", "program": "dft", "energy_above_hull_meV_per_atom": 12, "magnetic_order": "none"}, "notes_on_the_results": {"notes": ["This run failed a check, so its figures are only in these notes, as calculated, and aren't given as values. In r²SCAN+rVV10 the gap is only 0.12 eV, under our limit of 0.3 eV, below which a response of third order may be far off. In r²SCAN+rVV10 the least direct gap is only 0.12 eV, under our limit of 0.7 eV, below which a response of third order depends strongly on the gap, and may not be converged.", "d = χ⁽²⁾/2 in pm/V, with x, y and z along a, b and c: d₃₁ = +532, and symmetry gives the rest.", "Kurtz and Perry's root mean square over orientations, as for a powder, is 449 pm/V. With the pump and its harmonic polarised alike, d reaches 614 pm/V, at θ = 55° from z and φ = 0° from x.", "The electrons' refractive index at low frequency is 3.436 for light polarised across c and 3.503 along it. Miller's ratio, the powder's d over the cube of the mean susceptibility of 11.0, is 0.341 pm/V. The run bounds its own numerical error at 0.79 pm/V in an entry of d."]}, "run_times": {"this_property": ["r²SCAN DFPT Raman tensors and χ⁽²⁾ with their ground state (6 atoms, 64 k-points, 4,096-point k-mesh for the density and further k-points of its own for the field's response): 12 min on 16 vCPUs (AMD EPYC)."]}}